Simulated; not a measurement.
{"formula": "BiInGa2S6", "space_group": "C2/c", "property": "lattice thermal conductivity", "of": {"temperature_K": 300}, "method": {"name": "the phonons' Boltzmann equation with three-phonon, four-phonon and isotope scattering, and wave-like tunnelling between branches, on forces from r²SCAN", "program": "The DFT code, phono3py 4.13 and FourPhonon 1.3, with our own scripts for the force constants", "known_error": "In our test of r²SCAN near 300 K on 7 crystals with such strongly damped phonons, it was typically a factor of 1.4 from the measured value, and mostly too low."}, "notes": ["The crystal is taken as perfectly ordered, and any mixing of its elements on one kind of site, as in a solid solution, would usually lower the conductivity, and greatly if their masses differ widely.", "The conductivity is a mean over directions, for the perfect lattice as it is at 0 K, whether or not that survives to this temperature.", "The force constants were fitted to the forces in 70 randomly displaced supercells, with Born charges found by perturbation theory with r²SCAN.", "The strongest bonds set the cubic forces' share, which says little of a loosely held atom.", "The carriers' medians are weighted by the heat that each mode carries, and that of the free path needn't be the product of the other two. These medians follow whichever modes still carry the heat, so more scattering can raise them.", "Branches are counted from the lowest at each wavevector.", "The phonons' mesh has 350 wavevectors, and a listed mode's share of the heat is that of all its equivalent wavevectors together. The modes nearest Γ also stand for the longer waves that the mesh misses, so their shares, and those of the lowest frequencies, depend on the mesh. The four-phonon rates are sampled at random, so the lifetime and share of a mode that is scattered mostly that way can be far off.", "Tunnelling between branches is in the conductivity, and is left out of the shares of the heat and of the medians.", "An element's sites are numbered in the order in which the structure lists them.", "Wavevectors q are in the reciprocal axes of the conventional cell.", "The vibrations are calculated without spin–orbit coupling, which can shift them with such heavy atoms."], "caution": "Some of these results are doubtful; see the notes after them.", "values": {"conductivity_W_per_m_K": 1.2, "conductivity_by_axis_W_per_m_K": {"a": 1.0, "b": 1.1, "c": 1.4}, "principal_conductivities_W_per_m_K": [1.0, 1.1, 1.4], "isotopically_pure_conductivity_W_per_m_K": 1.2, "conductivity_in_100_nm_grains_W_per_m_K": 0.82, "conductivity_by_axis_within_one_100_nm_grain_W_per_m_K": {"a": 0.76, "b": 0.7, "c": 0.98}, "frequency_below_which_heat_is_carried_in_100_nm_grains_cm-1": {"50%": 34, "90%": 194}, "percent_of_heat_by_the_lowest_three_branches_in_100_nm_grains": 64, "lattice_thermal_diffusivity_mm2_per_s": 0.71, "isochoric_heat_capacity_MJ_per_m3_K": 1.63, "heat_carriers": {"median_free_path_nm": 50, "median_speed_km_per_s": 2.1, "median_lifetime_ps": 20, "percent_of_heat_capacity_that_carries_half_the_heat": 0.21}, "frequency_below_which_heat_is_carried_cm-1": {"50%": 25, "90%": 113}, "percent_of_heat_by_frequency_cm-1": {"0 to 25": 50, "25 to 50": 30, "50 to 75": 3, "75 to 100": 5, "100 to 125": 1, "125 to 150": 1, "150 to 175": 1, "175 to 200": 1, "200 to 225": 1, "over 225": 5}, "percent_of_heat_by_branch": {"1": 23, "2": 39, "3": 15, "4": 3, "5": 1, "6": 0, "7 to 60": 18}, "modes_that_carry_the_most_heat": [{"branch": 2, "at": "q = (0, 1/5, 0)", "equivalent_wavevectors": 2, "frequency_cm-1": 15, "speed_km_per_s": 2.6, "lifetime_ps": 110, "percent_of_heat": 7.3}, {"branch": 2, "at": "q = (0, 0, 1/7)", "equivalent_wavevectors": 2, "frequency_cm-1": 19, "speed_km_per_s": 2.5, "lifetime_ps": 84, "percent_of_heat": 6.5}, {"branch": 3, "at": "q = (0, 0, 1/7)", "equivalent_wavevectors": 2, "frequency_cm-1": 34, "speed_km_per_s": 4.3, "lifetime_ps": 24, "percent_of_heat": 5.6}, {"branch": 1, "at": "q = (1/5, 1/5, 0)", "equivalent_wavevectors": 4, "frequency_cm-1": 17, "speed_km_per_s": 2.1, "lifetime_ps": 75, "percent_of_heat": 5.2}, {"branch": 2, "at": "q = (1/5, 1/5, 0)", "equivalent_wavevectors": 4, "frequency_cm-1": 20, "speed_km_per_s": 2.5, "lifetime_ps": 39, "percent_of_heat": 4.0}, {"branch": 3, "at": "q = (0, 1/5, 0)", "equivalent_wavevectors": 2, "frequency_cm-1": 25, "speed_km_per_s": 4.3, "lifetime_ps": 20, "percent_of_heat": 3.4}, {"branch": 2, "at": "q = (1/5, 0, 0)", "equivalent_wavevectors": 2, "frequency_cm-1": 13, "speed_km_per_s": 2.4, "lifetime_ps": 58, "percent_of_heat": 2.9}, {"branch": 1, "at": "q = (0, 0, 1/7)", "equivalent_wavevectors": 2, "frequency_cm-1": 18, "speed_km_per_s": 2.3, "lifetime_ps": 39, "percent_of_heat": 2.5}], "heat_capacity_weighted_anharmonic_linewidth_percent_of_frequency": 7.1, "cubic_forces_at_classical_thermal_displacements_percent_of_harmonic": 19, "four_phonon_percent_of_heat_carrying_phonons_scattering": 18, "tunnelling_percent_of_conductivity": 23}, "structure": {"cell": {"a": 12.255, "b": 11.786, "c": 6.571, "beta": 101.11}, "sites": [["Bi", "4e", 0, 0.1015, 0.25], ["In", "4e", 0, 0.7144, 0.25], ["Ga", "8f", 0.188, 0.4134, 0.2956], ["S", "8f", 0.1214, 0.101, 0.6548], ["S", "8f", 0.1275, 0.2582, 0.1032], ["S", "8f", 0.1397, 0.4225, 0.6164]], "relaxed_in": "r²SCAN", "starting_structure": "a calculated one from the Alexandria database"}, "ground_state": {"method": "r²SCAN", "program": "dft", "energy_above_hull_meV_per_atom": 46, "magnetic_order": "none"}, "notes_on_the_results": {"notes": ["The direction of the lowest principal value lies 6° from a.", "The conductivity would be 23% higher without four-phonon scattering, and unchanged in the relaxation-time approximation.", "Our own correction for the longest sound waves, which phono3py's mesh samples poorly, gives 17% of the conductivity.", "The grains' walls are taken to scatter every phonon. The conductivity in grains includes 0.27 W/(m K) of tunnelling, which was calculated again with the walls' scattering added to the modes' widths. The values by axis within one grain include tunnelling.", "Tunnelling isn't calculated again for the mean values without four-phonon scattering and with one isotope of each element, but is held at 0.27 W/(m K).", "By the fitted force constants, the lowest optical mode at Γ is 42 cm⁻¹, moving the atoms mostly along a, with 73% of its kinetic energy on Bi and 13% on S; and the lowest mode of the waves that double the cell, at q = (1/2, 1/2, 0), is 32 cm⁻¹, with 57% of its kinetic energy on Bi and 30% on S (19% on S3). Under 40 cm⁻¹ the fit can be off by tens of cm⁻¹, and can hide a weak instability. A mode can be low because its atoms are heavy, so these shares needn't show which atom is held most loosely.", "At 300 K its phonons are strongly damped. Heat then also shifts their frequencies, which is left out, and can change the value by a third or more.", "A separate calculation of its harmonic spectrum, by frozen waves, found no imaginary mode at its own wavevectors.", "The remaining notes are on the crystal's structure and ground state.", "Spin–orbit coupling narrows the gap in r²SCAN little, if at all. In our tests on such compounds of Pb, Bi or Po, that gap was typically 20 to 30% narrower than HSE06's, which may itself be too wide."]}, "run_times": {"this_property": ["Drawing of randomly displaced supercells: 2 s on 4 vCPUs (AMD EPYC).", "r²SCAN single point, 74 runs: from 11 s (80 atoms, 3 k-points) to 64 s (100 atoms, 2×2×2 k-mesh) on 16 vCPUs (Intel Xeon), summing to 35 min.", "r²SCAN DFPT permittivity and Born charges with their ground state (20 atoms, 36 k-points, further k-points of its own for the field's response): 2.0 min on 16 vCPUs (Intel Xeon).", "phono3py and FourPhonon, phonon Boltzmann transport with three-phonon scattering and randomly sampled four-phonon processes, after a fit of force constants to given forces (20 atoms, 350 three-phonon q-points): 5.5 min on 16 vCPUs (AMD EPYC).", "Together these used 11 vCPU-hours."]}}